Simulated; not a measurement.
{"formula": "Mg3Al", "space_group": "Imm2", "property": "orbital make-up of the electronic states", "method": {"name": "r²SCAN, with Löwdin's projections of the states", "program": "our DFT code", "known_error": "In our tests on 61 crystals, our DFT code and VASP agreed within 0.05 eV on a centre and 1 point on a share nine times in ten, but another choice of orbitals often changes a share by 10 to 60% of itself, and typically moves a centre by 0.1 eV, or by 0.3 for an early metal's d and 0.7 for a metal's p."}, "notes": ["Our DFT code projects the states on free atoms' orbitals, made orthogonal by Löwdin's method, and our own script averages over energy, so counts and shares are approximate.", "A shell's centre is the mean energy of the middle 80% of its filled states, over all its element's atoms, and its marks are the means around their 10% and 90% points. Its count includes its share of the bonds, so a formally empty shell has one too.", "Energies are from the Fermi level, and states are counted down to −17 eV. A shell may have gaps between its marks, so its centre is a mean and needn't be a level. Weight in a distant band can pull a mark far out, and the centre too.", "Densities of states are of both spins, and are converged to about 5%, except beside narrow peaks and in dips. Those at the Fermi level are averaged over about 0.1 eV, so beside a steep edge they take in its tail."], "caution": "Some of these results are doubtful; see the notes after them.", "values": {"filled_shells": {"Al 3p": {"electrons_per_atom": 3.2, "centre_eV": -2.94, "lower_mark_eV": -5.8, "upper_mark_eV": -0.7}}, "states_at_the_fermi_level_per_eV_per_atom": 0.39, "mean_states_per_eV_per_atom_in_ranges_from_the_fermi_level": {"−1.5 to 0 eV": 0.35, "−0.3 to 0 eV": 0.37, "0 to 0.3 eV": 0.41, "0 to 1.5 eV": 0.42}, "shares_at_the_fermi_level_percent": {"Al 3p": 30, "the rest": 70}, "states_at_the_fermi_level_per_eV_per_atom_of_its_element": {"Al 3p": 0.47}}, "structure": {"cell": {"a": 3.079, "b": 10.055, "c": 5.344}, "sites": [["Mg", "2a", 0, 0, 0], ["Mg", "4d", 0, 0.2429, 0.3417], ["Al", "2b", 0, 0.5, 0.0123]], "relaxed_in": "r²SCAN", "starting_structure": "a calculated one from the Alexandria database"}, "ground_state": {"method": "r²SCAN", "program": "our DFT code", "energy_above_hull_meV_per_atom": 45, "magnetic_order": "none"}, "notes_on_the_results": {"notes": ["Within 1.5 eV of the Fermi level the density of states, per eV and atom and averaged over about 0.1 eV, is highest (0.45) at +0.60 eV. Within 1.5 eV of the Fermi level it is lowest (0.30) at −1.00 eV.", "The rest of the states lies in shells that aren't named, such as most elements' outer s, or in no orbital, as between the atoms. At the Fermi level it is so large that the named shells are a poor description. Most metals' empty p shells aren't projected on, so their neighbours' counts and shares take in part of that weight.", "The remaining notes are on the crystal's structure and ground state.", "Another structure of this formula, one from the Materials Project in space group P6_3/mmc, lies 26 meV per atom below the crystal."]}, "run_times": {"this_property": ["Our DFT code, r²SCAN single point with density of states (4 atoms, 12×12×12 k-mesh, 22×22×22 k-mesh for the density of states): 17 s on 16 vCPUs (AMD EPYC)."]}}